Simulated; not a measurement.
{"formula": "Y4RuRh", "space_group": "C2/c", "property": "optical response and colour of a metal", "method": {"name": "r²SCAN", "program": "our DFT code", "known_error": "In our tests on 21 metals, its reflectance near 633 nm missed the measured one by 4 percentage points in the median, but by 19 to 28 in copper, TiN and AuAl₂, and in an earlier test by 38 in VN."}, "notes": ["The spectrum is that of independent particles, without local fields or spin–orbit coupling. The free electrons' damping isn't calculated, but taken as 0.1 eV. The transitions between bands are smeared by 0.1 eV, and their lifetimes, which would smooth peaks and dips, are left out.", "A reflectance is a flat surface's at normal incidence, and the colour is that of its mirror reflection in daylight. They and ε are means over polarisations. The film is free-standing and has that mean ε, and the sunlight is AM1.5G. The sphere is far smaller than the wavelength, and a value for a range is a mean over photon energy. The dip is the lowest clear local minimum from 390 to 750 nm, and its place is only rough.", "The lowest plasmon is taken as the first energy at which ε₁ rises through zero with an ε₂ under 2, or under 5 if that zero is sharp. The strongest peak of energy loss can lie far higher. Over 8 eV ε₁ often grazes zero, so the plasmon can be many eV wide, and another zero could have counted. Its energy hasn't been tested against measurement."], "values": {"unscreened_plasma_energy_of_free_electrons_eV": 2.13, "least_unscreened_plasma_energy_over_polarisations_eV": 1.58, "polarisation_of_plasmon_and_onset": "in the direction in which the crystal conducts best", "lowest_plasmon_eV": 11.86, "interband_onset_eV": null, "reflectance_percent": {"450 nm": 51, "550 nm": 48, "633 nm": 47, "650 nm": 47}, "permittivity_at_633_nm": {"ε1": 3.7, "ε2": 17}, "dip_in_reflectance": {"wavelength_nm": 650, "reflectance_percent": 47}, "interband_ε2": {"0.5 eV": 69, "0.75 eV": 39, "1 eV": 32, "1.25 eV": 26, "1.5 eV": 21, "2 eV": 17, "3 eV": 15, "5 eV": 6.1}, "colour_CIELAB": {"L*": 75, "a*": 0, "b*": -3, "C*": 3}, "sunlight_absorbed_by_an_opaque_piece_percent": 46, "daylight_through_a_10_nm_film_percent": 26, "width_of_hyperbolic_range_eV": 0.0, "absorption_of_a_small_sphere_in_water_um2_per_um3": {"400 to 700 nm": 14, "700 to 1350 nm": 6.2}, "mean_interband_ε2_from_800_to_2500_nm": 34}, "structure": {"cell": {"a": 8.952, "b": 13.023, "c": 6.343, "beta": 125.17}, "sites": [["Y", "8f", 0.1329, 0.1756, 0.1035], ["Y", "8f", 0.1972, 0.4358, 0.2636], ["Ru", "4e", 0, 0.9999, 0.25], ["Rh", "4e", 0, 0.6359, 0.25]], "relaxed_in": "r²SCAN", "starting_structure": "a calculated one from the Alexandria database"}, "ground_state": {"method": "r²SCAN", "program": "our DFT code", "energy_above_hull_meV_per_atom": 19, "magnetic_order": "none"}, "repeats": [{"of": "a metal's optical spectrum", "report": ["Where the record gives no value, any figure that this repeat has for it isn't a value either.", "Optical spectrum by independent particles, in VASP with r²SCAN, on the structure that r²SCAN relaxed in our DFT code, without local fields or spin–orbit coupling. It takes from our DFT code what the highest bands add to ε₁. The free electrons' damping isn't calculated, but taken as 0.1 eV. VASP smears the transitions by 0.25 eV, against 0.1 in our DFT code, so more of the lowest ones' absorption can show at 0.5 eV.", "The free electrons' plasma energy is 2.11 eV (2.5 at 60° from a, 2.3 at 25° from c and 1.4 along b). The plasmon is given for light polarised in the direction in which the crystal conducts best. That polarisation's ε₁ first rises through zero at 0.22 eV, but with an ε₂ of 141 that is too damped to count as a plasmon. The lowest zero that is sharp, or has little loss, is the plasmon at 11.86 eV.", "The transitions between bands give a mean ε₂ of 74 at 0.5 eV, 33 at 1 eV, 17 at 2 eV, 15 at 3 eV and 6.2 at 5 eV. For light polarised in the direction in which the crystal conducts best, their ε₂ is already over 1 at 0.3 eV, the lowest energy that is looked at, so no onset is given. A clear window, in which it stays under 1 just above the plasmon, is looked for only where the plasmon lies under 5 eV.", "At 633 nm (1.96 eV) the mean ε is 2.9 + 17i, which carries no surface plasmon at this wavelength, so that the quality −ε₁/ε₂ counts as 0, and a flat surface reflects 48%, as a mean over polarisations. With the polarisation, the reflectance runs from 47 to 51%, a contrast of 4 points.", "It reflects 51% at 450 nm, 49% at 550 nm and 49% at 650 nm. In daylight that is a lightness L* of 75, with a* = 0 (red is positive and green negative) and b* = −2 (yellow is positive and blue negative), for a chroma of 2.", "An opaque piece absorbs 45% of sunlight (AM1.5G), and a free film 10 nm thick, with its ε averaged over directions, would pass 26% of daylight.", "A sphere of it in water, far smaller than the wavelength, has a cross-section for absorption, in μm² for each μm³, of 15 from 400 to 700 nm and 6.1 from 700 to 1350 nm, as means over photon energy. It has no strong, clear peak between 0.5 and 5 eV, but rises to 87 by 5 eV. The sphere's plasmon needs ε₁ near −3.5 and a small ε₂.", "From 800 to 2500 nm the transitions between bands give a mean ε₂ of 36. Within that range their ε₂ is 74 at 0.5 eV, 44 at 0.75 eV, 33 at 1 eV, 26 at 1.25 eV and 21 at 1.5 eV.", "From 0.36 eV to 1.74 eV, ε₁ is negative for one polarisation and positive for another, and that is the widest of several such stretches. But to count as hyperbolic it has to be larger in size than ε₂ in both, and no such range is 0.05 eV wide. Within that stretch it comes nearest at 0.51 eV, where ε is −14 + 81i at 5° from a and 12 + 69i along b.", "These values are from the mean of the spectra on several k-meshes, whose plasma energies are 2.1, 2.1 and 2.1 eV."]}], "notes_on_the_results": {"notes": ["The free electrons' plasma energy is 2.13 eV (2.4 at 60° from a, 2.3 at 25° from c and 1.6 along b). The plasmon is given for light polarised in the direction in which the crystal conducts best. That polarisation's ε₁ first rises through zero at 1.08 eV, but with an ε₂ of 23 that is too damped to count as a plasmon. The lowest zero that is sharp, or has little loss, is the plasmon at 11.86 eV.", "For light polarised in the direction in which the crystal conducts best, the ε₂ of the transitions between bands is already over 1 at 0.3 eV, the lowest energy that is looked at, so no onset is given. A clear window, in which it stays under 1 just above the plasmon, is looked for only where the plasmon lies under 5 eV.", "At 633 nm, depending on the polarisation, the reflectance runs from 45 to 50%, a contrast of 4 points by the unrounded values.", "The absorption of a small sphere of it in water has no strong, clear peak between 0.5 and 5 eV, but rises to 88 μm² per μm³ by 5 eV. The sphere's plasmon needs ε₁ near −3.5 and a small ε₂.", "From 0.3 eV, the lowest energy that is looked at, to 1.77 eV, ε₁ is negative for one polarisation and positive for another, and that is the widest of several such stretches. But to count as hyperbolic it has to be larger in size than ε₂ in both, and no such range is 0.05 eV wide. Within that stretch it comes nearest at 0.72 eV, where ε is −20 + 44i nearly perpendicular to the bc plane and 9.6 + 45i along b."]}, "run_times": {"this_property": ["Our DFT code, r²SCAN single point with independent-particle optics (12 atoms, 224 k-points, 222 bands, k·p interpolation between the k-points): 90 s on 16 vCPUs (AMD EPYC)."]}}